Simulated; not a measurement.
{"formula": "(NH4)2SiF6", "space_group": "P6_3mc", "property": "effective masses", "method": {"name": "r²SCAN+rVV10 without spin–orbit coupling or phonons, as the bare bands' conductivity masses, averaged over each edge's carriers at 300 K", "program": "The DFT code and BoltzTraP2 26.3.1"}, "notes": ["A carrier's mass is the harmonic mean over directions.", "The distance to the next band is the least at one k-point, among the states within 0.1 eV of the edge.", "The remaining notes are on the crystal's structure and ground state.", "In a crystal of molecules, the gap in r²SCAN+rVV10 was typically 35 to 45% narrower than by G₀W₀ in our tests."], "caution": "Some of these results are doubtful; see the notes after them.", "structure": {"cell": {"a": 5.723, "c": 9.148}, "sites": [["N", "2a", 0, 0, 0], ["N", "2b", "1/3", "2/3", 0.2238], ["H", "2a", 0, 0, 0.3884], ["H", "2b", "1/3", "2/3", 0.3352], ["H", "6c", 0.0974, 0.9026, 0.5366], ["H", "6c", 0.4302, 0.5698, 0.1862], ["Si", "2b", "1/3", "2/3", 0.8499], ["F", "6c", 0.1931, 0.8069, 0.7424], ["F", "6c", 0.4734, 0.5266, 0.9563]], "relaxed_in": "r²SCAN+rVV10", "starting_structure": "a measured one from the Crystallography Open Database"}, "values": {"electron_mass_mₑ": 0.55, "electron_masses_by_direction_mₑ": {"in the ab plane": 0.56, "along c": 0.53}, "electron_density_of_states_mass_mₑ": 0.55, "effective_density_of_conduction_states_at_300_K_per_cm3": 1e+19, "conduction_bottom_at": "Γ", "distance_to_the_next_conduction_band_eV": 1.71, "hole_mass_mₑ": 25, "hole_masses_by_direction_mₑ": {"in the ab plane": 28, "along c": 22}, "hole_density_of_states_mass_mₑ": 27, "effective_density_of_valence_states_at_300_K_per_cm3": 3.5e+21, "valence_top_at": "Γ", "distance_to_the_next_valence_band_eV": 0.0}, "ground_state": {"method": "r²SCAN+rVV10", "program": "dft", "energy_above_hull_meV_per_atom": 0, "magnetic_order": "none"}, "notes_on_the_results": {"notes": ["Two bands meet at the valence top, to within 5 meV.", "The remaining notes are on the crystal's structure and ground state.", "Its volume ends 10% smaller than in the measured structure from which it began. The calculation leaves out thermal and zero-point expansion."], "on_the_method": {"known_error": "We have no test on crystals of molecules or on bands as narrow as its holes', whose masses depend strongly on the functional, and whose real carriers often hop as small polarons."}}, "run_times": {"this_property": ["r²SCAN+rVV10 single point with band energies, 5 runs (34 atoms, 48 k-points): from 7 s (bands at 23 k-points) to 48 s (bands at 320 k-points) on 16 vCPUs (AMD EPYC), summing to 98 s.", "BoltzTraP2, band interpolation and Boltzmann transport (34 atoms, 7 bands, 70 irreducible k-points): 5 s on 4 vCPUs (AMD EPYC).", "Together these used 26 vCPU-minutes."]}}